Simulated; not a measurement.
{"formula": "Rb4AgZn3F12", "space_group": "Im-3m", "property": "optical response and colour of a metal", "method": {"name": "r²SCAN", "program": "dft", "known_error": "In our tests on 21 metals, its reflectance near 633 nm missed the measured one by 4 percentage points in the median, but by 19 to 28 in copper, TiN and AuAl₂, and in an earlier test by 38 in VN."}, "notes": ["The spectrum is that of independent particles, without local fields or spin–orbit coupling. The free electrons' damping isn't calculated, but taken as 0.1 eV. The transitions between bands are smeared by 0.1 eV, and their lifetimes, which would smooth peaks and dips, are left out.", "A reflectance is a flat surface's at normal incidence, and the colour is that of its mirror reflection in daylight. They and ε are means over polarisations. The film is free-standing and has that mean ε, and the sunlight is AM1.5G. The sphere is far smaller than the wavelength, and a value for a range is a mean over photon energy.", "These are the figures of the magnetic order that is given, and can change much with that order. The plasma energy and colour can be far off if the moments are false.", "The lowest plasmon is taken as the first energy at which ε₁ rises through zero with an ε₂ under 2, or under 5 if that zero is sharp. The strongest peak of energy loss can lie far higher.", "The remaining notes are on the crystal's structure and ground state.", "Without a U, r²SCAN can turn an insulating oxide or halide with moments into a metal.", "r²SCAN can give a metal moments that are too large, or that the real one lacks, and can choose the wrong order."], "caution": "The crystal's structure or ground state is in some doubt; see the notes after the results.", "values": {"unscreened_plasma_energy_of_free_electrons_eV": 1.08, "lowest_plasmon_eV": 0.72, "interband_onset_eV": null, "width_of_clear_window_above_plasmon_eV": 0.53, "reflectance_percent": {"450 nm": 3, "550 nm": 3, "633 nm": 3, "650 nm": 4}, "permittivity_at_633_nm": {"ε1": 1.8, "ε2": 0.67}, "interband_ε2": {"0.5 eV": 0.0, "0.75 eV": 0.0, "1 eV": 0.0, "1.25 eV": 1.0, "1.5 eV": 1.1, "2 eV": 0.61, "3 eV": 0.11, "5 eV": 0.03}, "colour_CIELAB": {"L*": 21, "a*": 2, "b*": 2, "C*": 3}, "sunlight_absorbed_by_an_opaque_piece_percent": 92, "daylight_through_a_10_nm_film_percent": 94, "absorption_of_a_small_sphere_in_water_um2_per_um3": {"400 to 700 nm": 3.5, "700 to 1350 nm": 3.8}, "mean_interband_ε2_from_800_to_2500_nm": 0.39}, "structure": {"cell": {"a": 8.35}, "sites": [["Rb", "8c", 0.25, 0.25, 0.25], ["Ag", "2a", 0, 0, 0], ["Zn", "6b", 0, 0.5, 0.5], ["F", "12d", 0.25, 0, 0.5], ["F", "12e", 0.2659, 0, 0]], "relaxed_in": "r²SCAN", "starting_structure": "a calculated one from the Alexandria database"}, "ground_state": {"method": "r²SCAN", "program": "dft", "energy_above_hull_meV_per_atom": 19, "magnetic_order": "ferromagnetic", "kind_of_order_is_decided_in_this_method": false}, "notes_on_the_results": {"notes": ["With the transitions between bands, the lowest plasmon lies at 0.72 eV, where the mean ε₁ rises through zero and ε₂, with the free electrons' part, is 0.30.", "Up to 8 eV, the mean ε₂ of the transitions between bands has local peaks of 0.99 at 1.4 eV and 0.29 at 4.5 eV. It is already over 1 at 0.3 eV, the lowest energy that is looked at, so no onset is given. But it falls under 1 higher up. Counting only energies below 5 eV, it stays there longest from 1.73 eV, and that stretch ends at 7.38 eV. It stays under 1 from the plasmon up to 1.25 eV, which is a clear window of 0.53 eV.", "Between 0.5 and 5 eV, a small sphere of it in water absorbs with its most prominent peak at 0.50 eV, where its cross-section for each volume is 60 μm² per μm³ and ε is −3.5 + 0.90i. The sphere's plasmon needs ε₁ near −3.5 and a small ε₂.", "The remaining notes are on the crystal's structure and ground state.", "The magnetic order is undecided, since the lowest states are too close to rank with confidence.", "The Ag ions lie on a symmetry axis and, by a rough count from the net moment, may have their d level partly filled. Uniform strains that split it led to no clearly lower state, but no run started from a Jahn–Teller distortion that alternates from ion to ion. So r²SCAN could have missed a gap that needs such a distortion, or an order of the orbitals or charges.", "The ground state's Fermi level lies about 0.3 eV below a gap of about 3.6 eV, with 1 hole between them for every 20 atoms. A functional without exact exchange, or a high symmetry, can spread out a carrier that the real crystal traps."]}, "run_times": {"this_property": ["r²SCAN single point with independent-particle optics (20 atoms, 8×8×8 k-mesh, 177 bands, k·p interpolation between the k-points, spin-polarised): 74 s on 16 vCPUs (Intel Xeon)."]}}